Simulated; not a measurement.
{"material": "amorphous Lu₀.₇Y₀.₃O₁.₂₉N₀.₁₄ on GaN", "family": "amorphous insulators on GaN and silicon carbide", "design": {"channel": "GaN", "host": "Lu", "guest": "Y", "share": 0.3, "nitrogen": 0.1}, "what": "one cell of amorphous Lu₀.₇Y₀.₃O₁.₂₉N₀.₁₄", "formula": "Lu28Y12N6O51", "method": "Quenched from the melt with the learned potential PET-MAD, which also gave the vibrations, and relaxed with its cell in r²SCAN (our DFT code). The gap with vibrations is from one snapshot, so its difference from the gap at rest is noisy. A gap is at Γ. It passes over one filled level for every 20 anions, and up to as many empty ones that are spread over fewer than ten atoms. The optical permittivity is from r²SCAN in VASP.", "check_against_measurements": {"summary": "Barriers for holes were compared with 18 photoemission values from three groups, mostly of simple oxides on GaN. A change of insulator within one group's values was 0.63 eV off, against 1.03 eV for predicting no change, but among the metal oxides alone it was hardly better than predicting no change. Barriers for electrons failed the same check (1.6 eV off, no better than no change), and oxynitrides, the interface's own dipole and the other properties are unchecked.", "properties": {"barrier for holes": {"bar": "missed, with an error in a change of 0.63 eV, where 0.5 was allowed and predicting no change gives 1.03", "least_change_taken_as_resolved": "0.65 eV"}}, "failed": {"barrier for electrons": "an error in a change of 1.63 eV, against a bar of 0.50 and 1.60 for predicting no change"}}, "known_limit": "Against 12 measured cases on GaN and SiC, ten of this method's conduction edges were within about 0.8 eV, as often high as low. MgO's was about 3 eV too low, and that of an oxide of Al and Ti 1.5 eV too high. So a change in the barrier for electrons between insulators was no better than predicting none.", "caveats": ["By our own rule, a cell is partly crystallised if its cations' strongest Bragg peak is over half a perfect crystal's. Glassy ones have 0.15 to 0.4 of it, and some lie between.", "The hybrid's gaps of these glasses can miss those of real films by about 2 eV either way. Silica's is 9.9 eV against a measured 8.9 (Afanas'ev and Stesmans, 2000), and MgO's barriers on GaN are 2.3 eV for holes and 0.1 for electrons, against a measured 1.2 and 2.8 (Supardan and colleagues, 2019)."], "quench_ps": 13.8, "partly_crystallised": false, "density_g_cm3": 7.785, "optical_permittivity_zz": 3.927, "gap_ev": {"r2scan": 2.791, "hse06": 3.624, "dielectric_dependent_pbe0": 4.382, "dielectric_dependent_pbe0_with_vibrations": 4.24}, "cations": {"Lu": {"anions_around": 5.607, "median_bond_angstrom": 2.207}, "Y": {"anions_around": 5.917, "median_bond_angstrom": 2.299}}, "largest_force_left_ev_angstrom": 0.034, "structure_from_learned_potential": {"lattice_angstrom": [[11.34, 0.0, 0.0], [0.0, 11.34, 0.0], [0.0, 0.0, 11.34]], "sites_fractional": [["Lu", 0.7488, 0.1305, 0.9388], ["O", 0.2978, 0.2293, 0.2265], ["N", 0.7606, 0.0065, 0.08], ["Y", 0.5553, 0.3373, 0.9171], ["Lu", 0.7087, 0.6092, 0.9792], ["Lu", 0.4228, 0.8433, 0.6911], ["Y", 0.2596, 0.8205, 0.4247], ["Lu", 0.7138, 0.3627, 0.1722], ["O", 0.9739, 0.5144, 0.5689], ["O", 0.824, 0.6899, 0.8549], ["O", 0.1746, 0.8659, 0.2547], ["Lu", 0.7181, 0.033, 0.259], ["O", 0.6099, 0.7638, 0.6737], ["Y", 0.786, 0.3102, 0.6652], ["O", 0.8882, 0.0056, 0.3563], ["Lu", 0.2317, 0.054, 0.6092], ["Lu", 0.5452, 0.3412, 0.5355], ["O", 0.2517, 0.6237, 0.4928], ["Lu", 0.9465, 0.2476, 0.3194], ["Y", 0.0075, 0.0654, 0.8093], ["O", 0.9185, 0.3814, 0.1789], ["O", 0.9377, 0.3507, 0.7729], ["Y", 0.9398, 0.5765, 0.1636], ["O", 0.0695, 0.6839, 0.7517], ["Y", 0.9375, 0.3457, 0.9783], ["Lu", 0.6024, 0.7057, 0.226], ["O", 0.5548, 0.1362, 0.9618], ["O", 0.0395, 0.0199, 0.6123], ["Lu", 0.2436, 0.7116, 0.161], ["Lu", 0.2828, 0.2952, 0.4012], ["Lu", 0.4499, 0.1601, 0.1218], ["O", 0.4468, 0.2197, 0.4502], ["Y", 0.02, 0.7643, 0.9349], ["O", 0.3983, 0.6616, 0.7546], ["Lu", 0.5936, 0.0861, 0.7073], ["Lu", 0.5753, 0.9304, 0.9916], ["O", 0.1247, 0.5847, 0.2274], ["Lu", 0.212, 0.0499, 0.2367], ["O", 0.4246, 0.0353, 0.6429], ["N", 0.1689, 0.4265, 0.7422], ["Lu", 0.4252, 0.6923, 0.9404], ["O", 0.7108, 0.835, 0.311], ["O", 0.3749, 0.4431, 0.335], ["O", 0.7254, 0.5622, 0.1641], ["O", 0.8378, 0.8394, 0.5693], ["Y", 0.3489, 0.4124, 0.1384], ["Lu", 0.7895, 0.5451, 0.4879], ["O", 0.9374, 0.1517, 0.9662], ["O", 0.0454, 0.1267, 0.2138], ["N", 0.7453, 0.3295, 0.9836], ["O", 0.0709, 0.9544, 0.9662], ["O", 0.6232, 0.6345, 0.4305], ["Lu", 0.5722, 0.5802, 0.7055], ["O", 0.6571, 0.0214, 0.5286], ["Lu", 0.6513, 0.8171, 0.4931], ["Lu", 0.0834, 0.5673, 0.4132], ["O", 0.5637, 0.5367, 0.8867], ["N", 0.5866, 0.2789, 0.7146], ["O", 0.3238, 0.0246, 0.0881], ["O", 0.6726, 0.9687, 0.8365], ["N", 0.5913, 0.7448, 0.0399], ["O", 0.8084, 0.1198, 0.7257], ["O", 0.958, 0.5448, 0.9692], ["O", 0.2031, 0.0993, 0.801], ["O", 0.9027, 0.6182, 0.3517], ["Lu", 0.0628, 0.3412, 0.5983], ["O", 0.9464, 0.8861, 0.7913], ["Lu", 0.9524, 0.0077, 0.0986], ["Lu", 0.7701, 0.834, 0.756], ["O", 0.0665, 0.767, 0.4534], ["Lu", 0.8615, 0.0499, 0.54], ["N", 0.4278, 0.8806, 0.8774], ["Lu", 0.0364, 0.8271, 0.6283], ["O", 0.2738, 0.025, 0.4189], ["O", 0.7667, 0.2143, 0.2732], ["O", 0.2266, 0.2399, 0.5857], ["Lu", 0.2629, 0.9527, 0.9336], ["O", 0.2346, 0.8544, 0.629], ["O", 0.5295, 0.0462, 0.2479], ["Y", 0.9274, 0.8168, 0.3272], ["O", 0.3588, 0.5856, 0.0778], ["O", 0.9158, 0.232, 0.5214], ["O", 0.3997, 0.7201, 0.2846], ["Y", 0.4728, 0.0363, 0.4358], ["O", 0.951, 0.7847, 0.1299], ["O", 0.7172, 0.3789, 0.4831], ["Lu", 0.9381, 0.5446, 0.7634], ["O", 0.3608, 0.3149, 0.9598], ["O", 0.5289, 0.3409, 0.1298], ["Lu", 0.4257, 0.5928, 0.425], ["O", 0.1004, 0.3691, 0.4078], ["O", 0.2202, 0.7648, 0.9793], ["Y", 0.2332, 0.5969, 0.6871], ["O", 0.4581, 0.4944, 0.5858], ["O", 0.459, 0.8391, 0.4894], ["Y", 0.2826, 0.2843, 0.7847], ["O", 0.757, 0.5234, 0.678]]}, "structure_after_r2scan": {"lattice_angstrom": [[11.2, 0.115, 0.06], [0.115, 11.73, 0.037], [0.06, 0.037, 11.148]], "sites_fractional": [["Lu", 0.7484, 0.1317, 0.9383], ["O", 0.2986, 0.231, 0.2245], ["N", 0.7647, 0.0084, 0.0798], ["Y", 0.5561, 0.3457, 0.9117], ["Lu", 0.7135, 0.6077, 0.979], ["Lu", 0.4226, 0.8473, 0.6918], ["Y", 0.2684, 0.8235, 0.4215], ["Lu", 0.7123, 0.3599, 0.1736], ["O", 0.974, 0.5144, 0.5685], ["O", 0.8244, 0.6926, 0.8507], ["O", 0.189, 0.8705, 0.2464], ["Lu", 0.7165, 0.0353, 0.259], ["O", 0.6101, 0.7672, 0.6751], ["Y", 0.7856, 0.306, 0.664], ["O", 0.8894, 0.9964, 0.3476], ["Lu", 0.226, 0.052, 0.608], ["Lu", 0.5398, 0.3459, 0.5371], ["O", 0.2531, 0.6276, 0.4969], ["Lu", 0.9495, 0.257, 0.323], ["Y", 0.003, 0.058, 0.81], ["O", 0.9179, 0.3796, 0.178], ["O", 0.936, 0.3572, 0.7689], ["Y", 0.9406, 0.5672, 0.1652], ["O", 0.0705, 0.678, 0.7495], ["Y", 0.9357, 0.3439, 0.9735], ["Lu", 0.6015, 0.7034, 0.2282], ["O", 0.5535, 0.1412, 0.9428], ["O", 0.036, 0.0122, 0.6106], ["Lu", 0.2385, 0.7067, 0.1616], ["Lu", 0.2798, 0.2928, 0.4005], ["Lu", 0.449, 0.167, 0.1098], ["O", 0.4454, 0.2217, 0.4588], ["Y", 0.0183, 0.7677, 0.9378], ["O", 0.3977, 0.6701, 0.7548], ["Lu", 0.5856, 0.0908, 0.7198], ["Lu", 0.5779, 0.9268, 0.9953], ["O", 0.13, 0.5736, 0.2261], ["Lu", 0.2184, 0.0521, 0.2371], ["O", 0.4207, 0.0378, 0.6493], ["N", 0.1808, 0.4183, 0.7412], ["Lu", 0.4269, 0.6961, 0.9427], ["O", 0.7079, 0.8337, 0.3066], ["O", 0.3759, 0.4374, 0.3399], ["O", 0.721, 0.5561, 0.1682], ["O", 0.84, 0.8426, 0.5649], ["Y", 0.3452, 0.4153, 0.1381], ["Lu", 0.7861, 0.5407, 0.4849], ["O", 0.9416, 0.1555, 0.9683], ["O", 0.0522, 0.1363, 0.225], ["N", 0.7428, 0.3247, 0.9825], ["O", 0.0646, 0.9519, 0.9755], ["O", 0.6203, 0.6375, 0.4402], ["Lu", 0.5721, 0.5892, 0.7017], ["O", 0.6584, 0.021, 0.5317], ["Lu", 0.6514, 0.8208, 0.4922], ["Lu", 0.0859, 0.5699, 0.4167], ["O", 0.567, 0.5405, 0.8855], ["N", 0.5828, 0.2795, 0.713], ["O", 0.3235, 0.0371, 0.079], ["O", 0.6762, 0.968, 0.8376], ["N", 0.5965, 0.7456, 0.0403], ["O", 0.8107, 0.1233, 0.731], ["O", 0.9391, 0.5362, 0.9676], ["O", 0.1989, 0.0943, 0.8038], ["O", 0.9028, 0.6184, 0.3531], ["Lu", 0.0627, 0.3441, 0.6031], ["O", 0.9497, 0.8829, 0.7916], ["Lu", 0.9554, 0.0278, 0.1077], ["Lu", 0.7709, 0.8357, 0.754], ["O", 0.0698, 0.7657, 0.4449], ["Lu", 0.8617, 0.0482, 0.5343], ["N", 0.4297, 0.8807, 0.882], ["Lu", 0.0408, 0.8228, 0.6254], ["O", 0.2771, 0.0251, 0.4186], ["O", 0.7709, 0.2107, 0.2712], ["O", 0.2183, 0.2317, 0.5842], ["Lu", 0.2599, 0.9507, 0.9362], ["O", 0.2348, 0.8594, 0.627], ["O", 0.5263, 0.0538, 0.2438], ["Y", 0.9215, 0.8106, 0.3231], ["O", 0.361, 0.5847, 0.0788], ["O", 0.9167, 0.2283, 0.5223], ["O", 0.3985, 0.7143, 0.2875], ["Y", 0.4757, 0.044, 0.4398], ["O", 0.9576, 0.7587, 0.1316], ["O", 0.7146, 0.3799, 0.4767], ["Lu", 0.9319, 0.5485, 0.7627], ["O", 0.3598, 0.3137, 0.9616], ["O", 0.5272, 0.3411, 0.1288], ["Lu", 0.4229, 0.5844, 0.4247], ["O", 0.0989, 0.3741, 0.4082], ["O", 0.2201, 0.7639, 0.9793], ["Y", 0.2403, 0.5863, 0.693], ["O", 0.453, 0.4968, 0.594], ["O", 0.4614, 0.8536, 0.4867], ["Y", 0.2876, 0.2713, 0.7836], ["O", 0.7538, 0.5222, 0.6764]]}, "run_times": ["r²SCAN and HSE06 on the channel's crystal in our DFT code (4 atoms): 11 s on 16 vCPUs (Intel Xeon).", "melt, quench and vibrations of the glass with PET-MAD, 6 runs (97 atoms): 1,347 to 1,767 s each on 4 vCPUs (AMD EPYC).", "r²SCAN relaxation of the glass in our DFT code, 6 runs (97 atoms): 278 to 1,347 s each on 16 vCPUs (Intel Xeon).", "levels of the glass in our DFT code, once with HSE06 and twice with dielectric-dependent PBE0, 6 runs (97 atoms): 680 to 1,071 s each on 16 vCPUs (Intel Xeon).", "melt and quench of the insulator on the channel with PET-MAD, 10 runs (281 atoms): 1,220 to 1,820 s each on 16 vCPUs (AMD EPYC).", "r²SCAN relaxation of the stack in our DFT code, 10 runs (371 atoms): 528 to 1,780 s each on 16 vCPUs (Intel Xeon)."]}